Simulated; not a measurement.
{"formula": "SrCa2LaCo", "space_group": "P4/mmm", "property": "orbital make-up of the electronic states", "method": {"name": "r²SCAN, with Löwdin's projections of the states", "program": "our DFT code", "known_error": "In our tests on 61 crystals, our DFT code and VASP agreed within 0.05 eV on a centre and 1 point on a share nine times in ten, but another choice of orbitals often changes a share by 10 to 60% of itself, and typically moves a centre by 0.1 eV, or by 0.3 for an early metal's d and 0.7 for a metal's p."}, "notes": ["Our DFT code projects the states on free atoms' orbitals, made orthogonal by Löwdin's method, and our own script averages over energy, so counts and shares are approximate.", "A shell's centre is the mean energy of the middle 80% of its filled states, over all its element's atoms, and its marks are the means around their 10% and 90% points. Its count includes its share of the bonds, so a formally empty shell has one too.", "Energies are from the Fermi level, and states are counted down to −12 eV, or −17 for La 5d. A shell may have gaps between its marks, so its centre is a mean and needn't be a level. Weight in a distant band can pull a mark far out, and the centre too.", "Densities of states are of both spins, and are converged to about 5%, except beside narrow peaks and in dips. Those at the Fermi level are averaged over about 0.1 eV, so beside a steep edge they take in its tail.", "The rest of the states lies in shells that aren't named, such as most elements' outer s, or in no orbital, as between the atoms. Most metals' empty p shells aren't projected on, so their neighbours' counts and shares take in part of that weight.", "The empty d shells of Sr and Ca are projected on for the shares, and not for the counts.", "The d shells of Sr, Ca and La are wide enough to take in part of the neighbours' states, so their weight in the filled states and at the Fermi level can be too high.", "The f shell of La is empty in the free atom, so its count is mixed in from other states, and its weight in the filled states and at the Fermi level depends much on the projection.", "The remaining notes are on the crystal's structure and ground state.", "r²SCAN puts the magnetic metals Cr, Fe and Co too low in energy beside many of their compounds, so one that has been made can seem unstable, most of all where that element is among its competing phases.", "r²SCAN can give a metal moments that are too large, or that the real one lacks, and can choose the wrong order."], "caution": "The crystal's structure or ground state is in some doubt; see the notes after the results.", "values": {"filled_shells": {"La 5d": {"electrons_per_atom": 2.8, "centre_eV": -1.27, "lower_mark_eV": -2.3, "upper_mark_eV": -0.3}, "La 4f": {"electrons_per_atom": 0.2, "centre_eV": -0.89, "lower_mark_eV": -1.9, "upper_mark_eV": -0.2}, "Co 3d": {"electrons_per_atom": 8.1, "centre_eV": -1.55, "lower_mark_eV": -2.2, "upper_mark_eV": -0.7}}, "states_at_the_fermi_level_per_eV_per_atom": 0.56, "mean_states_per_eV_per_atom_in_ranges_from_the_fermi_level": {"−1.5 to 0 eV": 1.24, "−0.3 to 0 eV": 0.77, "0 to 0.3 eV": 0.65, "0 to 1.5 eV": 1.04}, "shares_at_the_fermi_level_percent": {"La 5d": 24, "Ca 3d": 19, "Sr 4d": 17, "Co 3d": 12, "La 4f": 3, "the rest": 26}, "states_at_the_fermi_level_per_eV_per_atom_of_its_element": {"Sr 4d": 0.48, "Ca 3d": 0.27, "La 5d": 0.66, "La 4f": 0.079, "Co 3d": 0.33}}, "structure": {"cell": {"a": 5.93, "c": 5.212}, "sites": [["Sr", "1a", 0, 0, 0], ["Ca", "2e", 0, 0.5, 0.5], ["La", "1c", 0.5, 0.5, 0], ["Co", "1d", 0.5, 0.5, 0.5]], "relaxed_in": "r²SCAN", "starting_structure": "a calculated one from the Alexandria database"}, "ground_state": {"method": "r²SCAN", "program": "our DFT code", "energy_above_hull_meV_per_atom": 119, "magnetic_order": "ferromagnetic", "kind_of_order_is_decided_in_this_method": false}, "notes_on_the_results": {"notes": ["Within 1.5 eV of the Fermi level the density of states, per eV and atom and averaged over about 0.1 eV, is highest (2.00) at the lower end of that range. Within 1.5 eV of the Fermi level it is lowest (0.54) at +0.05 eV.", "The remaining notes are on the crystal's structure and ground state.", "The magnetic order is undecided, since the lowest states are too close to rank with confidence."]}, "run_times": {"this_property": ["Our DFT code, r²SCAN single point with density of states, 2 runs (5 atoms, 252 k-points, 1,573-point k-mesh for the density of states, spin-polarised): 31 to 36 s each on 16 vCPUs (AMD EPYC).", "Of these, the runs added for the analysis of the shells (methods run: r²SCAN) used 8.3 vCPU-minutes.", "Of these, the runs added for the analysis of the Fermi level (methods run: r²SCAN) used 9.6 vCPU-minutes.", "A calculation may also rest on runs that weren't added for it."]}}